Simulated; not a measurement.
{"formula": "LiAgNp2O2Te2", "space_group": "P-4m2", "property": "Bader charges", "method": {"name": "r²SCAN, with Bader's analysis of the density", "program": "our DFT code", "known_error": "In our tests on over 100 crystals, our DFT code's and VASP's mean charges of an element differed by 0.01 e in the median, and by about 0.3 e at most, in perchlorates, where our DFT code's match a calculation with all the electrons."}, "notes": ["A Bader charge is not an oxidation state: in a salt it's usually smaller, and in an alloy it also counts how the atoms share the space.", "Our own script averages the atoms' charges, and gives any maximum of the density on a bond between two like atoms of a non-metal or metalloid to those atoms.", "The values leave out spin–orbit coupling.", "The remaining notes are on the crystal's structure and ground state.", "A partly filled 5f shell has several states in r²SCAN, and a calculation can end in one that is up to 0.1 eV per atom above the lowest, with another gap and another ranking of the magnetic orders.", "The ground state's moments on neptunium are the spins alone, without the orbital moments that spin–orbit coupling brings. The real moments on neptunium, and their order, may be quite different, or they may vanish.", "r²SCAN puts the filled 5f levels of neptunium too high and the empty ones too low, so the real gap may be much wider than r²SCAN's.", "With spin–orbit coupling a gap in r²SCAN is usually too narrow, so it needn't be nearer the real one than the gap without.", "r²SCAN can choose the wrong magnetic order, or give one to a crystal that really has none."], "caution": "The crystal's structure or ground state is in some doubt; see the notes after the results.", "structure": {"cell": {"a": 4.138, "c": 9.802}, "sites": [["Li", "1a", 0, 0, 0], ["Ag", "1b", 0.5, 0.5, 0], ["Np", "2g", 0, 0.5, 0.3803], ["O", "1c", 0.5, 0.5, 0.5], ["O", "1d", 0, 0, 0.5], ["Te", "2g", 0, 0.5, 0.8046]], "relaxed_in": "r²SCAN", "starting_structure": "a calculated one from the Open Quantum Materials Database"}, "values": {"mean_charges_e": {"Li": 0.88, "Ag": -0.03, "Np": 2.0, "O": -1.36, "Te": -1.07}, "mean_basin_volumes_Å3": {"Li": 3.7, "Ag": 23.4, "Np": 20.5, "O": 12.7, "Te": 37.2}}, "ground_state": {"method": "r²SCAN", "program": "our DFT code", "energy_above_hull_meV_per_atom": 13, "magnetic_order": "antiferromagnetic"}, "notes_on_the_results": {"notes": ["The remaining notes are on the crystal's structure and ground state.", "The ground state's band edges weren't searched for again with spin–orbit coupling, so its gap with that may be too wide."]}, "run_times": {"this_property": ["Our DFT code, r²SCAN single point with Bader charges (32 atoms, 64 k-points, spin-polarised): 5.3 min on 16 vCPUs (Intel Xeon)."]}}